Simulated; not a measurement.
{"material": "amorphous SiO₂/largely crystalline HfO₂ with an oxide layer of 50% Ta and 50% Tl", "family": "dipole layers between amorphous silica and largely crystalline hafnia", "design": {"dopant": "Tl", "codopant": "Ta", "share": 50}, "added_cations_1e14_per_cm2": {"Ta": 3.63, "Tl": 3.63}, "method": "Learned potentials made this structure. NEP89 quenched the two films, and PET-MAD relaxed them, and then, with every mass set to 25 u, melted the middle of the stack at 5000 K, held it at 3200 K for 4.5 ps, cooled it to 1400 K in 9 ps and then to 100 K, and relaxed it. r²SCAN at 500 eV (PAW, Γ point, dipole correction) then relaxed it for up to 12 steps, towards 0.12 eV/Å. Atoms tagged 0 stayed where the potentials put them, and those tagged 2 moved as one body. The undoped stacks' and crystalline oxides' values were calculated beforehand in the DFT code, with the same PAW files. A threshold shift is the vacuum step of a blank, which is the same stack with a layer of HfO₂, less this stack's.", "check_against_measurements": "This method missed its check: for six elements, differences between mean shifts were 0.32 V off, where 0.25 was allowed and predicting no change gives 0.44. That supports a large change's direction, and not its size. The other quantities are unchecked. No measured shift was compared for Tl.", "limits": "There is no silicon channel, gate metal or fixed charge, and the layer was put at the interface by hand. The potentials have no explicit long-range electrostatics. PET-MAD's energies favour large dipoles more than r²SCAN's do, so it probably exaggerates differences between layers. The slab's free faces can set its gap. The melt's height is fixed by an assumed volume for each oxide, which the added thickness mostly repeats.", "note": "This is one small glass. Its step scatters from glass to glass by 0.6 to 1.2 V, depending on the layer, so only the mean of many is a prediction. A state's shares are as the DFT code divides it among the atoms, and another division would give other shares.", "zero_of_the_shifts": "The blank only adds HfO₂ to HfO₂, which should shift nothing, yet its vacuum step lies 0.26 ± 0.05 V from that of the stack with no layer, for an unknown cause. So the zero of these shifts is unsure by about that much, and those from the blank were mostly more negative than the measured ones.", "threshold_shift_of_all_cells_V": {"mean": -0.627, "standard_error": 0.073, "cells": 128, "mean_from_the_stack_with_no_layer": -0.362}, "r2SCAN": {"vacuum_step_hafnia_less_silica_eV": -0.235, "slab_gap_eV": 3.738, "highest_filled_state_shares": {"O": 0.69, "Si": 0.0, "Hf": 0.02, "Tl": 0.27, "Ta": 0.02}, "lowest_empty_state_shares": {"O": 0.48, "Si": 0.09, "Hf": 0.03, "Tl": 0.23, "Ta": 0.18}, "threshold_shift_V": -0.649, "largest_force_left_eV_per_angstrom": 0.209, "dopants": {"Ta": {"effective_coordination_number": 4.61, "oxygen_bond_angstrom": 1.921, "share_of_its_oxygens_on_Si": 0.11, "share_of_its_oxygens_on_Hf": 0.61}, "Tl": {"effective_coordination_number": 3.18, "oxygen_bond_angstrom": 2.624, "share_of_its_oxygens_on_Si": 0.08, "share_of_its_oxygens_on_Hf": 0.58}}, "Si_O_Si_bridges": 47, "oxygens_on_one_Si": 2, "O_O_bonds": 0}, "structure_from_the_learned_potentials": {"cell_angstrom": [10.5, 10.5, 29.0], "elements": "O Si O O O O Si O O O Si O O Si O O Si Si Si O O Si O O O Si Si O Si O O O Si O O Si Si O O Si O Si O Si O O O O Si Si O O Si O O Si O O Si O O O O O O O Si O O O Si O O O Hf O O O O O Hf O O Hf O O Hf O O O Hf O O O Hf O O O Hf O Hf O O O O O O O O O O O Hf O O Hf Hf Hf O O Hf O O Hf Hf Hf Hf Hf Hf Hf O O O Hf Hf Hf O O O O O O Hf O O Tl Ta O O O O O O O Tl Ta Tl O O Tl Ta O O Ta", "tags": "01001000101100110111010010110011010010011000100000010010000101110110111111221222111211221221211221211122211212222211212222212122211111112111121211111111111111111111", "positions_angstrom": [[7.891, 5.193, 6.157], [9.355, 1.794, 10.206], [6.822, 0.282, 7.887], [1.609, 0.13, 7.837], [1.737, 2.17, 10.047], [0.536, 1.276, 5.716], [8.693, 3.921, 6.821], [8.406, 7.182, 7.858], [3.548, 9.28, 11.708], [0.491, 7.145, 7.751], [8.754, 4.659, 9.934], [7.824, 1.711, 9.703], [2.058, 3.404, 5.207], [9.74, 7.282, 8.797], [9.574, 6.105, 9.963], [7.088, 8.836, 9.686], [4.563, 2.6, 8.096], [2.472, 8.168, 11.18], [3.291, 5.37, 12.407], [7.192, 4.799, 10.384], [5.439, 8.671, 7.59], [10.024, 9.376, 10.966], [3.94, 5.146, 5.068], [1.858, 6.798, 5.478], [2.564, 4.955, 9.386], [4.308, 0.776, 5.767], [5.957, 5.758, 10.865], [1.011, 8.884, 11.443], [6.03, 9.64, 8.741], [7.02, 7.79, 5.684], [6.203, 9.425, 12.065], [4.987, 1.088, 12.237], [7.302, 1.797, 8.153], [9.898, 8.754, 9.468], [4.41, 7.724, 5.322], [0.564, 7.515, 6.154], [7.248, 8.489, 11.263], [9.622, 7.086, 5.526], [4.414, 2.258, 5.018], [2.711, 3.514, 10.174], [9.814, 0.513, 11.144], [1.221, 1.483, 8.64], [6.127, 2.892, 8.193], [3.434, 6.524, 5.804], [0.226, 5.514, 15.907], [3.928, 3.719, 7.141], [5.436, 10.142, 5.41], [4.317, 1.161, 7.359], [8.194, 6.815, 6.278], [3.628, 3.622, 5.552], [8.135, 2.38, 6.869], [4.867, 5.376, 12.024], [0.884, 2.815, 6.136], [3.536, 6.479, 7.414], [10.129, 1.43, 8.833], [1.424, 10.497, 6.216], [8.848, 4.271, 8.382], [2.868, 0.084, 5.479], [5.616, 8.594, 5.973], [9.487, 3.371, 10.712], [0.703, 9.109, 5.897], [6.788, 6.982, 11.522], [2.689, 4.004, 11.721], [4.994, 10.295, 9.818], [10.112, 3.799, 6.048], [4.068, 2.822, 9.613], [3.46, 6.284, 9.003], [1.507, 2.741, 7.652], [4.99, 6.12, 9.594], [8.771, 8.725, 11.788], [4.887, 10.179, 11.45], [2.794, 7.646, 9.665], [9.392, 3.389, 16.653], [6.511, 0.75, 20.308], [10.051, 0.581, 22.452], [8.304, 9.965, 22.165], [10.05, 1.085, 20.185], [6.552, 9.643, 23.977], [8.302, 7.241, 21.973], [8.299, 1.991, 21.966], [6.715, 4.68, 18.542], [3.062, 3.336, 20.188], [3.4, 0.748, 16.43], [4.8, 8.495, 23.554], [6.344, 3.274, 19.948], [4.683, 0.549, 18.49], [1.3, 8.497, 23.558], [1.3, 4.718, 22.168], [3.064, 8.555, 19.518], [4.8, 9.966, 22.163], [8.3, 3.242, 23.552], [6.64, 6.024, 20.247], [8.301, 4.716, 22.166], [2.576, 6.79, 12.033], [8.11, 2.17, 19.962], [3.052, 1.95, 23.922], [3.055, 7.201, 23.93], [9.792, 0.336, 16.526], [6.551, 5.83, 22.457], [3.057, 0.81, 20.432], [8.333, 1.726, 16.401], [2.956, 5.295, 13.982], [4.798, 4.718, 22.166], [6.547, 7.202, 23.925], [6.55, 1.95, 23.92], [3.054, 6.113, 20.285], [0.994, 3.549, 18.722], [4.797, 7.242, 21.97], [1.035, 8.753, 18.015], [4.798, 1.991, 21.966], [10.047, 1.949, 23.925], [1.3, 9.966, 22.165], [3.05, 0.581, 22.451], [1.297, 7.244, 21.976], [5.023, 8.626, 17.982], [8.352, 7.41, 19.754], [8.302, 8.494, 23.556], [2.929, 4.693, 18.688], [3.049, 9.643, 23.978], [1.297, 1.994, 21.968], [4.799, 3.242, 23.552], [10.052, 9.641, 23.981], [10.048, 7.199, 23.934], [1.463, 1.966, 19.864], [10.05, 5.832, 22.46], [10.039, 10.14, 18.451], [1.299, 3.244, 23.554], [6.552, 0.579, 22.45], [3.049, 5.832, 22.458], [4.659, 2.028, 19.916], [8.686, 3.841, 19.169], [8.248, 6.052, 18.056], [10.024, 6.115, 20.193], [6.542, 9.948, 18.59], [10.065, 4.826, 17.981], [4.828, 7.337, 19.72], [6.55, 4.39, 23.98], [10.039, 8.674, 20.035], [4.933, 2.465, 14.915], [8.191, 0.978, 18.38], [1.34, 6.035, 18.308], [10.05, 4.39, 23.982], [1.214, 7.451, 19.746], [3.048, 4.39, 23.982], [1.528, 0.59, 18.376], [0.446, 8.126, 15.608], [6.127, 2.061, 13.524], [6.712, 3.202, 17.035], [8.298, 8.902, 18.224], [6.398, 0.56, 16.627], [2.919, 8.66, 16.334], [2.756, 4.294, 16.659], [7.694, 1.578, 14.436], [6.644, 3.589, 12.86], [8.148, 4.913, 14.883], [2.975, 9.683, 17.843], [4.96, 7.474, 15.787], [6.524, 8.515, 20.042], [4.366, 3.04, 18.105], [1.442, 0.657, 14.608], [4.932, 1.793, 16.741], [4.848, 5.736, 18.363], [1.087, 2.993, 14.553], [1.686, 4.538, 15.219]]}, "structure_after_r2SCAN": {"cell_angstrom": [10.5, 10.5, 29.0], "elements": "O Si O O O O Si O O O Si O O Si O O Si Si Si O O Si O O O Si Si O Si O O O Si O O Si Si O O Si O Si O Si O O O O Si Si O O Si O O Si O O Si O O O O O O O Si O O O Si O O O Hf O O O O O Hf O O Hf O O Hf O O O Hf O O O Hf O O O Hf O Hf O O O O O O O O O O O Hf O O Hf Hf Hf O O Hf O O Hf Hf Hf Hf Hf Hf Hf O O O Hf Hf Hf O O O O O O Hf O O Tl Ta O O O O O O O Tl Ta Tl O O Tl Ta O O Ta", "tags": "01001000101100110111010010110011010010011000100000010010000101110110111111221222111211221221211221211122211212222211212222212122211111112111121211111111111111111111", "positions_angstrom": [[7.891, 5.193, 6.157], [9.361, 1.767, 10.208], [6.822, 0.282, 7.887], [1.609, 0.13, 7.837], [1.747, 2.122, 10.045], [0.536, 1.276, 5.716], [8.693, 3.921, 6.821], [8.406, 7.182, 7.858], [3.548, 9.118, 11.696], [0.491, 7.145, 7.751], [8.764, 4.647, 9.943], [7.829, 1.709, 9.699], [2.058, 3.404, 5.207], [9.74, 7.282, 8.797], [9.581, 6.097, 9.955], [7.096, 8.854, 9.684], [4.563, 2.6, 8.096], [2.441, 8.023, 11.229], [3.307, 5.236, 12.469], [7.22, 4.787, 10.465], [5.439, 8.671, 7.59], [10.021, 9.326, 10.985], [3.94, 5.146, 5.068], [1.858, 6.798, 5.478], [2.545, 4.879, 9.351], [4.308, 0.776, 5.767], [5.933, 5.721, 10.885], [0.984, 8.763, 11.466], [6.03, 9.64, 8.741], [7.02, 7.79, 5.684], [6.202, 9.5, 12.04], [4.766, 1.012, 12.174], [7.302, 1.797, 8.153], [9.894, 8.747, 9.469], [4.41, 7.724, 5.322], [0.564, 7.515, 6.154], [7.22, 8.501, 11.265], [9.622, 7.086, 5.526], [4.414, 2.258, 5.018], [2.716, 3.461, 10.172], [9.817, 0.469, 11.127], [1.221, 1.483, 8.64], [6.127, 2.892, 8.193], [3.434, 6.524, 5.804], [0.365, 4.462, 15.994], [3.928, 3.719, 7.141], [5.436, 10.142, 5.41], [4.317, 1.161, 7.359], [8.194, 6.815, 6.278], [3.628, 3.622, 5.552], [8.135, 2.38, 6.869], [4.886, 5.266, 12.05], [0.884, 2.815, 6.136], [3.536, 6.479, 7.414], [10.128, 1.431, 8.824], [1.424, 10.497, 6.216], [8.848, 4.271, 8.382], [2.868, 0.084, 5.479], [5.616, 8.594, 5.973], [9.499, 3.35, 10.707], [0.703, 9.109, 5.897], [6.678, 7.017, 11.501], [2.677, 3.935, 11.705], [4.932, 10.227, 9.783], [10.112, 3.799, 6.048], [4.076, 2.786, 9.611], [3.441, 6.211, 9.0], [1.507, 2.741, 7.652], [4.969, 6.028, 9.594], [8.749, 8.684, 11.785], [4.801, 10.108, 11.411], [2.74, 7.525, 9.702], [9.357, 2.366, 16.622], [6.57, -0.372, 20.342], [10.093, -0.545, 22.475], [8.345, 8.839, 22.188], [10.092, -0.019, 20.174], [6.593, 8.517, 24.0], [8.344, 6.115, 21.996], [8.341, 0.866, 21.988], [6.797, 3.591, 18.61], [3.082, 2.242, 20.243], [3.454, -0.461, 16.467], [4.842, 7.37, 23.577], [6.381, 2.167, 19.978], [4.799, -0.51, 18.527], [1.342, 7.371, 23.58], [1.342, 3.593, 22.19], [3.07, 7.433, 19.563], [4.842, 8.84, 22.185], [8.342, 2.117, 23.574], [6.713, 4.91, 20.287], [8.343, 3.59, 22.188], [2.585, 6.664, 12.108], [8.143, 1.045, 19.988], [3.094, 0.824, 23.944], [3.097, 6.076, 23.953], [9.784, -0.682, 16.53], [6.592, 4.704, 22.479], [3.102, -0.301, 20.437], [8.283, 0.692, 16.398], [2.959, 5.008, 14.02], [4.84, 3.592, 22.189], [6.589, 6.076, 23.948], [6.592, 0.825, 23.942], [3.114, 4.998, 20.311], [1.106, 2.402, 18.613], [4.839, 6.117, 21.993], [1.052, 7.634, 18.013], [4.84, 0.866, 21.988], [10.089, 0.823, 23.947], [1.342, 8.841, 22.188], [3.092, -0.545, 22.473], [1.339, 6.119, 21.998], [5.008, 7.549, 18.044], [8.404, 6.308, 19.782], [8.344, 7.369, 23.579], [2.969, 3.614, 18.725], [3.091, 8.517, 24.0], [1.339, 0.868, 21.99], [4.841, 2.117, 23.574], [10.094, 8.516, 24.004], [10.09, 6.074, 23.956], [1.519, 0.849, 19.865], [10.092, 4.707, 22.482], [10.063, 9.059, 18.448], [1.341, 2.119, 23.576], [6.594, -0.546, 22.472], [3.091, 4.707, 22.481], [4.688, 0.953, 19.95], [8.758, 2.715, 19.203], [8.313, 4.946, 18.084], [10.055, 5.005, 20.237], [6.591, 8.847, 18.614], [10.13, 3.705, 18.014], [4.864, 6.238, 19.767], [6.592, 3.265, 24.002], [10.077, 7.583, 20.055], [4.809, 1.507, 15.055], [8.206, -0.123, 18.389], [1.364, 4.923, 18.389], [10.092, 3.264, 24.004], [1.237, 6.355, 19.795], [3.09, 3.265, 24.004], [1.57, -0.54, 18.385], [0.518, 7.153, 15.573], [6.011, 1.527, 13.635], [6.68, 2.034, 17.166], [8.349, 7.795, 18.237], [6.44, -0.553, 16.597], [2.95, 7.438, 16.367], [3.087, 3.684, 16.632], [7.59, 0.878, 14.43], [6.398, 3.211, 13.349], [8.38, 4.122, 14.968], [3.001, 8.506, 17.838], [5.008, 6.107, 15.956], [6.574, 7.403, 20.051], [4.242, 1.901, 18.107], [1.461, -0.134, 14.795], [4.953, 0.662, 16.8], [4.941, 4.637, 18.44], [1.655, 2.22, 14.542], [1.959, 3.833, 15.23]]}, "run_times": ["melt and quench of 2 cells with the learned potential PET-MAD, 64 runs (164 atoms): 2,117 to 5,622 s each on 4 vCPUs (AMD EPYC, Intel Xeon).", "r²SCAN relaxation, 128 runs (164 atoms): 115 to 777 s each on 16 vCPUs (AMD EPYC, Intel Xeon).", "HSE06 single point, 4 runs (164 atoms): 643 to 810 s each on 16 vCPUs (AMD EPYC)."]}